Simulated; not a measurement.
{"formula": "SrSbTe2F", "space_group": "P4/nmm", "property": "Mössbauer parameters", "of": {"nucleus": "121Sb"}, "method": {"name": "r²SCAN+rVV10", "program": "dft", "known_error": "These runs use's own PAW data, which differ from the ground state's."}, "notes": ["The parameters are for atoms at rest. Velocities are for the γ ray of 37.13 keV. The coupling is eQVzz, for the ground level's tabulated quadrupole moment Q of −543 mb (Stone, IAEA, INDC(NDS)-0833, 2021).", "Spin–orbit coupling is left out, which can move the gradients at and beside Sb and Te. In our tests it moved some heavy elements' by next to nothing, and Bi's in Bi₂Se₃ by over half.", "The remaining notes are on the crystal's structure and ground state.", "Without spin–orbit coupling, a narrow gap in r²SCAN+rVV10 of a compound of Sb, Te, Hg or Tl can be too wide as well as too narrow."], "structure": {"origin_choice": 2, "cell": {"a": 4.281, "c": 15.387}, "sites": [["Sr", "2c", 0.25, 0.25, 0.0866], ["Sb", "2c", 0.25, 0.25, 0.6347], ["Te", "2c", 0.25, 0.25, 0.3967], ["Te", "2c", 0.25, 0.25, 0.8137], ["F", "2a", 0.75, 0.25, 0]], "relaxed_in": "r²SCAN+rVV10", "starting_structure": "a calculated one from the Alexandria database"}, "values": {"sites": {"Sb": {"isomer_shift_mm_per_s": -4.99, "quadrupole_coupling_mm_per_s": 2.87, "Vzz_1e21_V_per_m2": -6.54, "asymmetry": 0, "Vzz_axis": "along c (towards a neighbouring Te)"}}}, "ground_state": {"method": "r²SCAN+rVV10", "program": "dft", "energy_above_hull_meV_per_atom": null, "magnetic_order": "none"}, "notes_on_the_results": {"notes": ["By Löwdin's projections in the DFT code, Sb's valence shell holds 1.86 s and 2.78 p electrons, of which the p orbital along the axis of Vzz holds 0.92 electrons, and the two across it 0.93 each on average. These counts move charge from anions to cations, so they compare only between sites with like neighbours, and to about 0.03 electron. In our tests an imbalance of under 0.2 electron followed the gradient poorly. In a few test crystals an s electron was worth about −19 mm/s of shift, and a p electron +1.", "The isomer shift is against InSb, from the density at the nucleus by a straight line that is fitted to the measured shifts of 16 sites. How well it ranks similar crystals hasn't been tested.", "The remaining notes are on the crystal's structure and ground state.", "We don't give the energy above the hull, the ground state's band gap and the band gap with spin–orbit coupling, which are in doubt."]}, "run_times": {"this_property": ["r²SCAN+rVV10 single point with electric field gradients (10 atoms, 1,452 k-points): 64 s on 4 vCPUs (Intel Xeon).", "r²SCAN+rVV10 single point with electric field gradients on a coarser k-mesh as a check (10 atoms, 726 k-points): 33 s on 4 vCPUs (Intel Xeon).", "r²SCAN+rVV10 single point (10 atoms, 144 k-points): 26 s on 4 vCPUs (AMD EPYC).", "Together these used 8.2 vCPU-minutes."]}}